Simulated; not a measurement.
{"formula": "CsPuIrO6", "space_group": "C2/m", "property": "Mössbauer parameters", "of": {"nucleus": "193Ir"}, "method": {"name": "r²SCAN", "program": "dft", "known_error": "These runs use the DFT code's usual PAW data, as the ground state did."}, "notes": ["The hyperfine field rests on the calculated magnetic order, leaves out its orbital and dipolar parts, which can be as large, and isn't given as a value. It has hardly been tested at this nucleus, and may be several times off.", "Spin–orbit coupling is left out, which can move the gradients at and beside Pu and Ir. In our tests it moved some heavy elements' by next to nothing, and Bi's in Bi₂Se₃ by over half.", "The gradients are those of the magnetic state, whose order, uneven filling of the orbitals or slight distortion can give a site a gradient or an asymmetry that the structure's symmetry forbids.", "The gradient at Ir depends on how its open d shell is filled, which spin–orbit coupling, left out here, can change. In our tests on four salts of Fe with nearly degenerate d orbitals, the splittings were mostly 1.6 to 3 times too large.", "The remaining notes are on the crystal's structure and ground state.", "The magnetic orders were compared without spin–orbit coupling, which is strong on Ir, and can change which is lowest.", "r²SCAN+U can choose the wrong magnetic order, or give one to a crystal that really has none."], "caution": "The crystal's structure or ground state is in some doubt; see the notes after the results.", "structure": {"cell": {"a": 13.067, "b": 7.306, "c": 7.808, "beta": 125.39}, "sites": [["Cs", "4i", 0.3945, 0, 0.6501], ["Pu", "2a", 0, 0, 0], ["Pu", "2c", 0, 0, 0.5], ["Ir", "4e", 0.25, 0.25, 0], ["O", "4i", 0.0773, 0, 0.3539], ["O", "4i", 0.3011, 0, 0.0388], ["O", "8j", 0.1231, 0.2027, 0.0536], ["O", "8j", 0.129, 0.2136, 0.7097]], "relaxed_in": "r²SCAN+U (U = 1 eV on Pu)", "starting_structure": "a calculated one from the Alexandria database"}, "values": {"sites": {"Ir": {"isomer_shift_mm_per_s": 0.39, "quadrupole_splitting_mm_per_s": -2.13, "Vzz_1e21_V_per_m2": -13.1, "asymmetry": 0.58, "Vzz_axis": "at 20° to its shortest bond (to O)", "contact_hyperfine_field_T": null}}}, "ground_state": {"method": "r²SCAN+U", "program": "dft", "energy_above_hull_meV_per_atom": 55, "magnetic_order": "ferrimagnetic"}, "notes_on_the_results": {"notes": ["The parameters are for atoms at rest. Velocities are for the γ ray of 73 keV. They are calculated without the U, on the structure and in the magnetic order that r²SCAN+U gave. The splitting has the sign of eQVzz, for the ground level's tabulated quadrupole moment Q of +751 mb (Stone, IAEA, INDC(NDS)-0833, 2021).", "At Ir the calculation gives a contact hyperfine field of +49.6 T, counted as positive along the crystal's net spin moment.", "By Löwdin's projections in the DFT code, Ir's d orbitals hold 6.64 electrons, and dxy + dx²−y² − (dxz + dyz)/2 − dz² is +0.04, with z along the axis of Vzz. These counts move charge from anions to cations, so they compare only between sites with like neighbours, and to about 0.03 electron. A positive imbalance makes Vzz more positive, but uneven p orbitals, which aren't counted, often outweigh it.", "The isomer shift is against Ir metal, from the density at the nucleus by a straight line that is fitted to the measured shifts of 7 sites. So few sites make the known error itself unsure, and five of them are complex ions, which we calculated in salts of our own choice.", "The remaining notes are on the crystal's structure and ground state.", "The crystal's relaxation began in space group Imma with 18 atoms in the primitive cell, and didn't keep that symmetry.", "The ground state's moments on plutonium are the spins alone, without the orbital moments that spin–orbit coupling brings. The real moments on plutonium, and their order, may be quite different, or they may vanish.", "The electrons with a U may settle in several states, and this is the lowest that a search found in this cell. An order of f orbitals can distort a crystal far more here than it really does.", "The crystal comes out as a metal with its U, which suits insulators: a U favours moments, and an order of charges or orbitals that would open a gap can be missed.", "We don't give the band gap with spin–orbit coupling, which is in doubt."]}, "run_times": {"this_property": ["r²SCAN single point with electric field gradients (18 atoms, 576 k-points, spin-polarised): 2.1 min on 16 vCPUs (Intel Xeon).", "r²SCAN single point with electric field gradients on a coarser k-mesh as a check (18 atoms, 300 k-points, spin-polarised): 1.8 min on 16 vCPUs (Intel Xeon).", "r²SCAN single point (18 atoms, 36 k-points, spin-polarised): 1.9 min on 4 vCPUs (Intel Xeon).", "r²SCAN single point, 2 runs (18 atoms, 300 k-points, spin-polarised): 1.9 to 2.4 min each on 16 vCPUs (Intel Xeon).", "Together these used 2.3 vCPU-hours."]}}